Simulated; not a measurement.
{"formula": "Mg2Ni2Zn", "space_group": "P4/mbm", "property": "electric field gradients and quadrupole couplings", "method": {"name": "r²SCAN", "program": "our DFT code", "known_error": "In our tests on 74 crystals, 83 quadrupole couplings of various elements lay typically 10% from the measured ones, and within 25% four times in five, though small ones can be far off."}, "notes": ["The gradients are for atoms at rest. Vzz is the tensor's principal value of largest size. A coupling is the size of eQVzz/h, for the isotope's tabulated quadrupole moment Q (Stone, IAEA, INDC(NDS)-0833, 2021).", "The gradient at Ni is less sure than the known error says. In our repeats of gradients over 0.3 × 10²¹ V/m² that passed our other checks, our DFT code's and VASP's sizes differed by over a quarter at 17 of 48 sites of Ni and 12 of 44 of Ir, against 4% of all others."], "caution": "Some of these results are doubtful; see the notes after them.", "values": {"sites": {"Mg": {"Vzz_1e21_V_per_m2": 1.56, "asymmetry": 0.45, "isotope": "25Mg", "quadrupole_coupling_size_MHz": 7.5, "highest_NQR_line_MHz": 2.17}, "Ni": {"Vzz_1e21_V_per_m2": 1.58, "asymmetry": 0.29, "isotope": "61Ni", "quadrupole_coupling_size_MHz": 6.2, "highest_NQR_line_MHz": 3.15}, "Zn": {"Vzz_1e21_V_per_m2": 7.16, "asymmetry": 0.0, "Vzz_axis": "along c", "isotope": "67Zn", "quadrupole_coupling_size_MHz": 21.1, "highest_NQR_line_MHz": 6.33}}}, "structure": {"cell": {"a": 6.086, "c": 3.993}, "sites": [["Mg", "4g", 0.1695, 0.6695, 0], ["Ni", "4h", 0.3666, 0.8666, 0.5], ["Zn", "2b", 0, 0, 0.5]], "relaxed_in": "r²SCAN", "starting_structure": "a calculated one from the Alexandria database"}, "ground_state": {"method": "r²SCAN", "program": "our DFT code", "energy_above_hull_meV_per_atom": 73, "magnetic_order": "none"}, "notes_on_the_results": {"notes": ["At Mg and Ni, a coarser mesh of k-points may change the gradient by up to a quarter, or by 0.04 × 10²¹ V/m² where it is small."]}, "run_times": {"this_property": ["Our DFT code, r²SCAN single point with electric field gradients (10 atoms, 2,662 k-points): 16 s on 16 vCPUs (Intel Xeon).", "Our DFT code, r²SCAN single point with electric field gradients (10 atoms, 1,296 k-points): 19 s on 4 vCPUs (AMD EPYC).", "Together these used 5.5 vCPU-minutes."]}}